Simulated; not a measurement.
{"formula": "La2Sc2Sn2O", "space_group": "I4/mmm", "property": "surface energy and work function", "of": {"face": "(1 0 3)", "termination": "half a plane of ScO, with Sn at 0.46 Å beneath it as cut"}, "method": {"name": "r²SCAN on a slab", "program": "dft", "known_error": "In our r²SCAN tests on four faces of Fe and Ni, work functions were 0.25 to 1.0 eV too low, and Fe's mean surface energy matched measurement; other magnets' are untested."}, "notes": ["The slab was started in the crystal's magnetic order, and no other was tried at the face.", "The surface stress is rough: in our test on one face of a metal, it went from 0.8 to 1.9 N/m with the mesh and the thickness.", "The cut leaves half of one plane on each side, and a face that ends in a whole plane can have very different values.", "The cut breaks 12.3 La–Sn (3.28 to 3.48 Å), 8.2 La–Sc (3.71 Å), 4.1 Sc–Sc (3.16 Å), 4.1 Sc–Sn (3.07 Å), 2.1 La–O (2.96 Å) and 2.1 Sc–O (2.24 Å) bonds per nm², for the two new faces together.", "The slab is bare and stoichiometric. A learned potential (PET-OMat) chose its cut and starting positions, from which r²SCAN relaxed it. A reconstruction may have been missed, and no other thickness was tried.", "The values leave out spin–orbit coupling.", "The remaining notes are on the crystal's structure and ground state.", "r²SCAN can give a metal moments that are too large, or that the real one lacks, and can choose the wrong order."], "structure": {"cell": {"a": 4.473, "c": 17.102}, "sites": [["La", "4e", 0, 0, 0.1729], ["Sc", "4c", 0, 0.5, 0], ["Sn", "4e", 0, 0, 0.3767], ["O", "2a", 0, 0, 0]], "relaxed_in": "r²SCAN", "starting_structure": "a calculated one from the Alexandria database", "slab": {"atoms": 42, "thickness_A": 10.6, "surface_cell": {"a": 4.47, "b": 21.74, "gamma": 90.0}}}, "values": {"surface_energy_J_per_m2": 1.17, "work_function_eV": 3.49, "tensile_surface_stress_averaged_over_directions_N_per_m": 0.6, "outer_atoms_move_out_from_slab_middle_A": {"Sc": -0.18, "O": -0.37}}, "ground_state": {"method": "r²SCAN", "program": "dft", "energy_above_hull_meV_per_atom": 0, "magnetic_order": "ferromagnetic", "kind_of_order_is_decided_in_this_method": false}, "notes_on_the_results": {"notes": ["Another cut of this face gives 1.18 J/m², as the mean of its two sides."]}, "run_times": {"this_property": ["The learned potential PET-OMat, first guess at the structure, which DFT may not use (7 atoms): 10 s on 4 vCPUs (Intel Xeon).", "The learned potential PET-OMat, screening and relaxations of candidate slabs, 3 runs (at most 96 atoms): from 37 s (1 face) to 1.9 min (13 faces) on 16 vCPUs, summing to 3.2 min.", "r²SCAN relaxation in a fixed cell, 5 runs (spin-polarised, cell with vacuum): from 24 s (14 atoms, 81 k-points, 5 steps) to 10 min (42 atoms, 27 k-points, 6 steps) on 16 vCPUs, summing to 27 min.", "r²SCAN single point, 10 runs (spin-polarised): from 17 s (14 atoms, 169 k-points, cell with vacuum) to 5.5 min (21 atoms, 78 k-points, cell with vacuum) on 16 vCPUs, summing to 25 min.", "Together these used 15 vCPU-hours.", "These runs were for 5 cuts of its faces together."]}}